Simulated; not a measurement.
{"formula": "TbHo3S6", "space_group": "P2_1/m", "property": "point defect", "of": {"defect": "interstitial H"}, "method": {"name": "HSE06 supercell at one k-point, with the atoms held where r²SCAN left them after a search in PBEsol, and corrected for its size", "program": "VASP 6.6.1, with our DFT code for the band gap and the permittivities, and pydefect 0.10.1 for the correction", "known_error": "Hydrogen's levels were 0.09 eV from measured ones on average in eight semiconductors."}, "notes": ["Charges from +1 to −1 were calculated, in a supercell of 60 atoms whose images lie 11.0 Å apart. There, at one mean-value k-point, away from Γ, VASP relaxed eleven defect structures with PBEsol, and then, with r²SCAN, the best at each charge that the defect held. A relaxation stops, often at its first step in the second functional, once it is predicted to gain under 4 meV more in the first or 8 meV in the second, and that gain is counted. One that runs out of steps may have up to 50 meV left. The size correction (after Kumagai and Oba) uses a static permittivity of 14.6 to 17.7 by axis.", "VASP then ran HSE06 on three of the defect's structures and on the perfect cell, with the atoms held. Those are the states that were stable in r²SCAN or might become so, and the hybrid hasn't tested any other charge. The valence-band top is the perfect cell's highest level, moved by r²SCAN's step from its k-point to the true top, and the gap of 1.9 eV is HSE06's by our DFT code. The 4f electrons of Tb and Ho are held in the core, so any band edge, level or trapping that they would bring is left out.", "Only its likeliest places were calculated, so a lower one may have been missed. Only the nearest neighbours are listed, so longer bonds may be left out.", "The remaining notes are on the crystal's structure and ground state.", "Tb and Ho are calculated as trivalent, with their 4f electrons held in the core, so those moments and levels are left out. Their PAW files are pslibrary's, regenerated with an added f projector that was set by agreement with VASP.", "The gap in r²SCAN is typically 20 to 30% too narrow, by our tests."], "values": {"host_band_gap_eV": 1.9, "stable_charges": [1, -1], "transition_levels": [{"charges": "+1/-1", "above_valence_band_eV": 1.57, "below_conduction_band_eV": 0.33}]}, "structure": {"cell": {"a": 10.966, "b": 3.925, "c": 11.233, "beta": 108.77}, "sites": [["Tb", "2e", 0.0452, 0.25, 0.1913], ["Ho", "2e", 0.1611, 0.25, 0.5843], ["Ho", "2e", 0.4343, 0.25, 0.3317], ["Ho", "2e", 0.682, 0.25, 0.0032], ["S", "2e", 0.1122, 0.25, 0.9626], ["S", "2e", 0.3973, 0.25, 0.5623], ["S", "2e", 0.4774, 0.25, 0.1127], ["S", "2e", 0.7433, 0.25, 0.7757], ["S", "2e", 0.8077, 0.25, 0.2509], ["S", "2e", 0.9184, 0.25, 0.5975]], "relaxed_in": "r²SCAN", "starting_structure": "a calculated one from the Alexandria database"}, "ground_state": {"method": "r²SCAN", "program": "our DFT code", "energy_above_hull_meV_per_atom": 3, "magnetic_order_without_4f_moments": "none"}, "notes_on_the_results": {"notes": ["As the Fermi level rises through the gap, the defect's charge goes from +1 to −1. (+1/−1) lies 1.57 eV above the valence-band top and 0.33 eV below the conduction-band bottom. It takes more than one electron at once (negative U), and there the charge 0 lies 0.29 eV higher by a hydrogen-like estimate.", "Counting from the valence-band top, the study from r²SCAN's energies, in the same gap, has (+1/−1) at 1.53 eV.", "At a charge of +1, it has 1 S at 1.44 Å. At a charge of −1, it has 2 Ho at 2.03 Å."]}, "run_times": {"this_property": ["Our DFT code, r²SCAN single point (20 atoms, 24 k-points): 16 s on 4 vCPUs (Intel Xeon).", "Our DFT code, HSE06 single point (20 atoms, 48 k-points): 2.0 min on 32 vCPUs (Intel Xeon).", "Our DFT code, r²SCAN single point with band energies (20 atoms, 48 k-points, bands at 4 k-points): 31 s on 4 vCPUs (Intel Xeon).", "Our DFT code, r²SCAN DFPT Γ-point phonons, permittivity and Born charges with their ground state (20 atoms, 48 k-points, 336-point k-mesh for the field's response in a reduced basis): 26 min on 16 vCPUs (Intel Xeon).", "pydefect, finite-size charge corrections, 13 runs: 2 to 3 s each on 4 vCPUs, summing to 27 s.", "Its runs, timed or not, include those on the perfect crystal, and the semilocal search for the defect's structures."]}}